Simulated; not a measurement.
{"formula": "SrCuAlSi2", "space_group": "I-4m2", "property": "electric field gradients and quadrupole couplings", "method": {"name": "r²SCAN", "program": "dft", "known_error": "In our tests on 74 crystals, 83 quadrupole couplings of various elements lay typically 10% from the measured ones, and within 25% four times in five, though small ones can be far off."}, "notes": ["The gradients are for atoms at rest. Vzz is the tensor's principal value of largest size. A coupling is the size of eQVzz/h, for the isotope's tabulated quadrupole moment Q (Stone, IAEA, INDC(NDS)-0833, 2021)."], "caution": "Some of these results are doubtful; see the notes after them.", "structure": {"cell": {"a": 4.242, "c": 10.252}, "sites": [["Sr", "2a", 0, 0, 0], ["Cu", "2c", 0, 0.5, 0.25], ["Al", "2d", 0, 0.5, 0.75], ["Si", "4e", 0, 0, 0.3816]], "relaxed_in": "r²SCAN", "starting_structure": "a calculated one from the Alexandria database"}, "values": {"sites": {"Sr": {"Vzz_1e21_V_per_m2": 1.79, "asymmetry": 0.0, "isotope": "87Sr", "quadrupole_coupling_size_MHz": 13.2, "highest_NQR_line_MHz": 2.2}, "Cu": {"Vzz_1e21_V_per_m2": -1.89, "asymmetry": 0.0, "Vzz_axis": "along c", "isotope": "63Cu", "quadrupole_coupling_size_MHz": 10.1, "highest_NQR_line_MHz": 5.03}, "Al": {"Vzz_1e21_V_per_m2": -1.41, "asymmetry": 0.0, "isotope": "27Al", "quadrupole_coupling_size_MHz": 5.0, "highest_NQR_line_MHz": 1.5}, "Si": {"Vzz_1e21_V_per_m2": 2.69, "asymmetry": 0.27}}}, "ground_state": {"method": "r²SCAN", "program": "dft", "energy_above_hull_meV_per_atom": 34, "magnetic_order": "none"}, "notes_on_the_results": {"notes": ["By Löwdin's projections, Cu's d orbitals hold 9.71 electrons, and dxy + dx²−y² − (dxz + dyz)/2 − dz² is 0.00, with z along the axis of Vzz. These counts move charge from anions to cations, so they compare only between sites with like neighbours, and to about 0.03 electron. A positive imbalance makes Vzz more positive, but uneven p orbitals, which aren't counted, often outweigh it.", "At Sr, Al and Si, a coarser mesh of k-points may change the gradient by up to a quarter, or by 0.04 × 10²¹ V/m² where it is small."]}, "run_times": {"this_property": ["r²SCAN single point with electric field gradients, 2 runs (5 atoms): 18 s (2,025 k-points) and 32 s (4,608 k-points) on 4 vCPUs (AMD EPYC).", "r²SCAN single point (5 atoms, 972 k-points): 12 s on 4 vCPUs (AMD EPYC).", "Together these used 4.1 vCPU-minutes."]}}